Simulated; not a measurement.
{"material": "amorphous Al₂O₃ on InP", "family": "amorphous insulators on silicon, germanium and other cubic channels", "design": {"channel": "InP", "host": "Al", "guest": null, "share": 0.4, "nitrogen": 0}, "what": "one periodic stack of amorphous Al₂O₃ and InP(001), with two interfaces", "formula": "Al68In48O114P40", "method": "A stack is periodic, with two abrupt interfaces on InP(001), and has no native oxide, interlayer, hydrogen or fixed charge. Both of the channel's faces end in In. The insulator has just enough extra anions to take the electrons of the faces' cut bonds. The insulator was melted and quenched between the faces by the learned potential PET-MAD, with every mass set to 25 u, under restraints that keep the channel whole, its back bonds free of anions, the anions apart and the film unpolarised. Then r²SCAN relaxed it for up to about eight steps at one k-point, with the channel's inner planes held, and lined up the two sides by the potentials at their atoms. The insulator's edges are medians over 6 cells of the glass alone, which PET-MAD quenched and r²SCAN relaxed. They are from PBE0 with 1/ε∞ of exact exchange, in one snapshot of PET-MAD's zero-point and 300 K vibrations. The channel's edges are HSE06's at r²SCAN's lattice, with the valence edge raised as spin–orbit coupling raises r²SCAN's. The code is our DFT code, but for the channel's lattice and spin–orbit shift and the glass's ε∞, which are VASP's.", "check_against_measurements": {"summary": "This method failed its check, against internal photoemission from one group on 12 channels and photoemission from seven groups on silicon. Between channels, a change in the insulator's conduction edge over the channel's valence edge was 0.68 eV off (root mean square), where 0.5 was allowed and predicting no change gives 0.70. A change of insulator was 0.69 eV off for electrons, against 0.64, and 0.87 for holes, against 0.92. Without silica, both were about twice as far off as predicting no change. Against internal photoemission, the conduction edges of insulators other than silica lay 0.5 eV too low on silicon, on average, and 0.5 eV too high on germanium. Barriers for holes were 0.7 eV too high on average, and Al₂O₃'s and HfO₂'s on silicon 0.9 to 2.3 eV too high. Nine of the alloy channels weren't compared, SiGe among them. The channel's gap, which the barrier for electrons subtracts, is unchecked, as are the density, the permittivity and the bonds.", "properties": {}}, "caveats": ["The potential feels no long-range field, and it sets where the ions near the interface end up, and so the interface's dipole. Melting eight pairs again in r²SCAN moved their mean barriers by up to 0.7 eV, and the standard errors leave that out.", "A stack has a gap if r²SCAN gives it over 0.3 eV at its one k-point. The others are averaged in, and the mean is unsound if they are the majority.", "By our own rule, a cell is partly crystallised if its cations' strongest Bragg peak is over half a perfect crystal's. Glassy ones have 0.15 to 0.4 of it, and some lie between.", "The hybrid's gaps of these glasses can miss those of real films by about 2 eV either way. Silica's is 9.9 eV against a measured 8.9 (Afanas'ev and Stesmans, 2000)."], "against_photoemission": "In this design's mean, the insulator's conduction edge over the channel's valence edge is 0.21 eV above one group's measured value, and the barrier for holes is 0.99 eV above what follows from that group's gap of the insulator.", "this_stack": {"electron_barrier_ev": 3.014, "hole_barrier_ev": 2.907, "r2scan_gap_at_one_k_point_ev": 1.763}, "mean_of_all_stacks": {"electron_barrier_ev": 2.929, "hole_barrier_ev": 2.992, "percent_with_a_gap": 100.0}, "partly_crystallised": false, "strongest_bragg_peak_of_the_cations": 0.14, "mean_atom_of_the_channel_faces": {"bonds_to_insulator_anions": 2.188, "bonds_to_insulator_cations": 0.562, "bonds_along_the_face": 0.0, "share_with_under_four_bonds": 0.0}, "largest_force_left_ev_angstrom": 0.055, "quench_ps": 13.8, "structure_from_learned_potential": {"lattice_angstrom": [[11.81, 0.0, 0.0], [0.0, 11.81, 0.0], [0.0, 0.0, 31.852]], "sites_fractional": [["In", 0.9946, 0.9871, 0.4677], ["In", 0.248, 0.2774, 0.4683], ["In", 0.0137, 0.5182, 0.4708], ["In", 0.2497, 0.769, 0.4612], ["In", 0.5029, 0.001, 0.4543], ["In", 0.7299, 0.2265, 0.454], ["In", 0.4817, 0.5026, 0.4589], ["In", 0.7551, 0.764, 0.4608], ["P", 0.1195, 0.3837, 0.4189], ["P", 0.3661, 0.1376, 0.4204], ["P", 0.1193, 0.8818, 0.4151], ["P", 0.3653, 0.6326, 0.4152], ["P", 0.6196, 0.3775, 0.4173], ["P", 0.8828, 0.1194, 0.4169], ["P", 0.6273, 0.8723, 0.4118], ["P", 0.8751, 0.6226, 0.4208], ["In", 0.0022, 0.2522, 0.3717], ["In", 0.2506, 0.0047, 0.3715], ["In", 0.9979, 0.7479, 0.3716], ["In", 0.2469, 0.4989, 0.3706], ["In", 0.4959, 0.2499, 0.3707], ["In", 0.7549, 0.0015, 0.3694], ["In", 0.4976, 0.7475, 0.3693], ["In", 0.7519, 0.5012, 0.3718], ["P", 0.125, 0.125, 0.3244], ["P", 0.375, 0.375, 0.3244], ["P", 0.125, 0.625, 0.3244], ["P", 0.375, 0.875, 0.3244], ["P", 0.625, 0.125, 0.3244], ["P", 0.875, 0.375, 0.3244], ["P", 0.625, 0.625, 0.3244], ["P", 0.875, 0.875, 0.3244], ["In", 0.0, 0.0, 0.2781], ["In", 0.25, 0.25, 0.2781], ["In", 0.0, 0.5, 0.2781], ["In", 0.25, 0.75, 0.2781], ["In", 0.5, 0.0, 0.2781], ["In", 0.75, 0.25, 0.2781], ["In", 0.5, 0.5, 0.2781], ["In", 0.75, 0.75, 0.2781], ["P", 0.125, 0.375, 0.2317], ["P", 0.375, 0.125, 0.2317], ["P", 0.125, 0.875, 0.2317], ["P", 0.375, 0.625, 0.2317], ["P", 0.625, 0.375, 0.2317], ["P", 0.875, 0.125, 0.2317], ["P", 0.625, 0.875, 0.2317], ["P", 0.875, 0.625, 0.2317], ["In", 0.0, 0.25, 0.1854], ["In", 0.25, 0.0, 0.1854], ["In", 0.0, 0.75, 0.1854], ["In", 0.25, 0.5, 0.1854], ["In", 0.5, 0.25, 0.1854], ["In", 0.75, 0.0, 0.1854], ["In", 0.5, 0.75, 0.1854], ["In", 0.75, 0.5, 0.1854], ["P", 0.125, 0.125, 0.139], ["P", 0.375, 0.375, 0.139], ["P", 0.125, 0.625, 0.139], ["P", 0.375, 0.875, 0.139], ["P", 0.625, 0.125, 0.139], ["P", 0.875, 0.375, 0.139], ["P", 0.625, 0.625, 0.139], ["P", 0.875, 0.875, 0.139], ["In", 0.0004, 0.9962, 0.0942], ["In", 0.2636, 0.2453, 0.0911], ["In", 0.0103, 0.4954, 0.093], ["In", 0.2547, 0.7433, 0.0944], ["In", 0.5047, 0.0025, 0.0914], ["In", 0.7582, 0.239, 0.0946], ["In", 0.5047, 0.4946, 0.093], ["In", 0.7482, 0.7564, 0.0906], ["P", 0.1508, 0.38, 0.0448], ["P", 0.3962, 0.1301, 0.0393], ["P", 0.1287, 0.8685, 0.0502], ["P", 0.3838, 0.6242, 0.0481], ["P", 0.6302, 0.3612, 0.0497], ["P", 0.8642, 0.1006, 0.0476], ["P", 0.6301, 0.8879, 0.0419], ["P", 0.8841, 0.6269, 0.0502], ["In", 0.9948, 0.2488, 0.024], ["In", 0.2704, 0.9797, 0.008], ["In", 0.0255, 0.7255, 0.0046], ["In", 0.2732, 0.5145, 0.9948], ["In", 0.5617, 0.2231, 0.9925], ["In", 0.7398, 0.9689, 0.9778], ["In", 0.5001, 0.7557, 0.0004], ["In", 0.7632, 0.4861, 0.0112], ["Al", 0.5699, 0.4881, 0.7624], ["Al", 0.1701, 0.9876, 0.5526], ["O", 0.2718, 0.668, 0.7987], ["O", 0.1004, 0.7016, 0.7277], ["O", 0.9382, 0.8555, 0.757], ["O", 0.9148, 0.5402, 0.6228], ["O", 0.9885, 0.0971, 0.8188], ["Al", 0.3621, 0.3679, 0.5448], ["Al", 0.5569, 0.7376, 0.5371], ["O", 0.0344, 0.4348, 0.8237], ["Al", 0.9376, 0.0352, 0.8629], ["Al", 0.7783, 0.4846, 0.6079], ["O", 0.9045, 0.3788, 0.9946], ["O", 0.2137, 0.5496, 0.6571], ["O", 0.781, 0.9887, 0.5576], ["Al", 0.7111, 0.1023, 0.5317], ["O", 0.7982, 0.2387, 0.8043], ["Al", 0.4668, 0.1167, 0.8184], ["Al", 0.5173, 0.6874, 0.88], ["O", 0.1124, 0.788, 0.8165], ["Al", 0.719, 0.1105, 0.8281], ["O", 0.1378, 0.0699, 0.7533], ["O", 0.6218, 0.4201, 0.8067], ["Al", 0.9903, 0.7871, 0.7025], ["O", 0.77, 0.4296, 0.6638], ["O", 0.3306, 0.4847, 0.5795], ["Al", 0.7738, 0.6417, 0.8441], ["Al", 0.2002, 0.0747, 0.9123], ["Al", 0.5805, 0.7559, 0.7923], ["O", 0.8261, 0.6664, 0.8954], ["O", 0.5581, 0.3225, 0.6324], ["O", 0.8679, 0.6956, 0.8098], ["O", 0.7457, 0.9519, 0.7046], ["O", 0.4912, 0.9482, 0.7086], ["Al", 0.7055, 0.6611, 0.9429], ["Al", 0.8597, 0.3386, 0.5439], ["O", 0.7458, 0.8097, 0.9428], ["Al", 0.4283, 0.0532, 0.6763], ["Al", 0.8582, 0.684, 0.6379], ["Al", 0.8727, 0.2351, 0.6197], ["Al", 0.7182, 0.2143, 0.9089], ["Al", 0.5539, 0.9968, 0.5909], ["O", 0.4706, 0.848, 0.7936], ["O", 0.9857, 0.1983, 0.9581], ["Al", 0.4395, 0.2996, 0.6621], ["O", 0.6384, 0.087, 0.4834], ["O", 0.6463, 0.9494, 0.6312], ["O", 0.9997, 0.7435, 0.6466], ["Al", 0.178, 0.9666, 0.7198], ["Al", 0.6409, 0.458, 0.6851], ["Al", 0.8326, 0.8405, 0.5434], ["O", 0.5733, 0.606, 0.4995], ["O", 0.779, 0.2309, 0.5171], ["O", 0.7192, 0.6185, 0.6293], ["Al", 0.12, 0.7238, 0.5394], ["Al", 0.8465, 0.4938, 0.9035], ["O", 0.3934, 0.8817, 0.4786], ["O", 0.0983, 0.147, 0.671], ["O", 0.8284, 0.8165, 0.6028], ["O", 0.6489, 0.2673, 0.8616], ["Al", 0.1418, 0.5601, 0.7077], ["O", 0.2711, 0.2451, 0.7306], ["O", 0.17, 0.1221, 0.5924], ["O", 0.4742, 0.1827, 0.697], ["O", 0.6765, 0.1276, 0.9547], ["Al", 0.3592, 0.8676, 0.9205], ["Al", 0.2396, 0.1521, 0.7744], ["O", 0.6092, 0.1309, 0.5711], ["Al", 0.3737, 0.597, 0.77], ["O", 0.1527, 0.0422, 0.9664], ["Al", 0.7969, 0.9092, 0.756], ["O", 0.2651, 0.8674, 0.7463], ["O", 0.2839, 0.0361, 0.6879], ["O", 0.5173, 0.63, 0.7734], ["O", 0.0836, 0.0509, 0.5154], ["O", 0.3626, 0.0603, 0.7832], ["O", 0.6934, 0.7931, 0.7583], ["O", 0.6963, 0.1818, 0.7222], ["Al", 0.7435, 0.3586, 0.8298], ["Al", 0.3502, 0.5006, 0.8865], ["O", 0.403, 0.2285, 0.8484], ["O", 0.1362, 0.9128, 0.6009], ["Al", 0.7989, 0.9739, 0.6142], ["O", 0.0551, 0.0402, 0.8973], ["Al", 0.5715, 0.234, 0.7357], ["Al", 0.3294, 0.1288, 0.5919], ["Al", 0.3684, 0.5637, 0.6705], ["O", 0.6304, 0.7021, 0.8411], ["Al", 0.0003, 0.8409, 0.6059], ["O", 0.3194, 0.6141, 0.72], ["O", 0.0757, 0.9177, 0.6862], ["O", 0.3704, 0.3965, 0.4897], ["O", 0.7834, 0.3312, 0.594], ["O", 0.9871, 0.7835, 0.5539], ["O", 0.2376, 0.7886, 0.8997], ["Al", 0.9373, 0.331, 0.9436], ["O", 0.3835, 0.4919, 0.9418], ["O", 0.7999, 0.1033, 0.8775], ["O", 0.3225, 0.2205, 0.6409], ["O", 0.4041, 0.6732, 0.6309], ["O", 0.4081, 0.4494, 0.7744], ["O", 0.0078, 0.5026, 0.7036], ["Al", 0.5558, 0.2743, 0.5809], ["O", 0.8451, 0.7229, 0.6942], ["O", 0.7977, 0.1164, 0.6402], ["Al", 0.7133, 0.6915, 0.7161], ["O", 0.1583, 0.632, 0.9715], ["O", 0.3608, 0.8539, 0.9768], ["O", 0.1916, 0.642, 0.5778], ["Al", 0.9208, 0.4472, 0.6679], ["O", 0.4876, 0.8009, 0.9114], ["O", 0.2175, 0.2907, 0.5325], ["Al", 0.1325, 0.7028, 0.9239], ["O", 0.9934, 0.4481, 0.9122], ["O", 0.21, 0.8426, 0.5262], ["O", 0.3762, 0.6358, 0.8661], ["O", 0.7897, 0.0244, 0.7899], ["O", 0.0044, 0.7632, 0.9396], ["O", 0.3626, 0.4092, 0.6856], ["O", 0.133, 0.6162, 0.8785], ["O", 0.5401, 0.3941, 0.5471], ["O", 0.2075, 0.2155, 0.902], ["Al", 0.1099, 0.2587, 0.5716], ["O", 0.3213, 0.0134, 0.5528], ["Al", 0.3504, 0.6384, 0.5804], ["O", 0.908, 0.1079, 0.7233], ["O", 0.1209, 0.3782, 0.6028], ["O", 0.5198, 0.89, 0.5541], ["O", 0.6317, 0.6434, 0.9914], ["O", 0.6815, 0.5522, 0.7292], ["Al", 0.3133, 0.3896, 0.737], ["Al", 0.0908, 0.4737, 0.8701], ["Al", 0.9988, 0.2126, 0.7049], ["Al", 0.2631, 0.2752, 0.8589], ["Al", 0.0952, 0.3646, 0.7831], ["O", 0.786, 0.5345, 0.9509], ["Al", 0.0102, 0.0542, 0.9495], ["O", 0.5236, 0.2293, 0.787], ["O", 0.4742, 0.4269, 0.8733], ["O", 0.9578, 0.4047, 0.5123], ["O", 0.7578, 0.4962, 0.552], ["Al", 0.9084, 0.153, 0.7791], ["O", 0.7051, 0.7701, 0.5247], ["O", 0.9395, 0.2958, 0.6645], ["Al", 0.6188, 0.8962, 0.683], ["O", 0.6099, 0.7502, 0.679], ["O", 0.3246, 0.0024, 0.9053], ["O", 0.0062, 0.2724, 0.7551], ["O", 0.8981, 0.9587, 0.9497], ["O", 0.235, 0.4223, 0.8704], ["Al", 0.8792, 0.8183, 0.914], ["O", 0.5932, 0.5891, 0.9119], ["Al", 0.2377, 0.1804, 0.6824], ["O", 0.5262, 0.5381, 0.666], ["Al", 0.3692, 0.8784, 0.5335], ["Al", 0.2303, 0.7087, 0.8505], ["O", 0.4108, 0.2383, 0.5681], ["O", 0.9147, 0.8807, 0.8619], ["O", 0.4378, 0.0414, 0.6216], ["O", 0.8172, 0.3288, 0.9117], ["O", 0.1822, 0.4519, 0.749], ["Al", 0.5211, 0.3258, 0.8345], ["O", 0.3969, 0.7268, 0.5394], ["O", 0.202, 0.2651, 0.8076], ["O", 0.9602, 0.2345, 0.5738], ["Al", 0.1832, 0.7558, 0.7684], ["Al", 0.0865, 0.0185, 0.6383], ["Al", 0.7814, 0.0972, 0.6954], ["O", 0.586, 0.0504, 0.8343], ["O", 0.5685, 0.3771, 0.7226], ["Al", 0.6161, 0.5215, 0.5435], ["Al", 0.9613, 0.8066, 0.8126], ["O", 0.1217, 0.6511, 0.491], ["O", 0.561, 0.6316, 0.5778], ["O", 0.8718, 0.8755, 0.4895], ["Al", 0.5309, 0.4553, 0.9248], ["O", 0.7918, 0.4888, 0.8517], ["Al", 0.1869, 0.5047, 0.6054], ["Al", 0.4017, 0.9269, 0.7578], ["O", 0.9491, 0.9812, 0.6214], ["O", 0.5919, 0.3341, 0.944], ["Al", 0.5683, 0.6537, 0.6345]]}, "structure_after_r2scan": {"lattice_angstrom": [[11.81, 0.0, 0.0], [0.0, 11.81, 0.0], [0.0, 0.0, 31.852]], "sites_fractional": [["In", 0.9872, 0.9839, 0.4672], ["In", 0.2388, 0.2709, 0.4657], ["In", 0.0077, 0.5148, 0.4703], ["In", 0.2451, 0.7649, 0.4611], ["In", 0.4978, 0.9985, 0.4544], ["In", 0.7256, 0.2263, 0.4539], ["In", 0.476, 0.4955, 0.4602], ["In", 0.7474, 0.7618, 0.4605], ["P", 0.1138, 0.3834, 0.4177], ["P", 0.3625, 0.1352, 0.4197], ["P", 0.1156, 0.8796, 0.4152], ["P", 0.363, 0.6292, 0.4159], ["P", 0.6162, 0.377, 0.4172], ["P", 0.8791, 0.1197, 0.4171], ["P", 0.6221, 0.8713, 0.4114], ["P", 0.8705, 0.6223, 0.4208], ["In", 0.9993, 0.25, 0.3711], ["In", 0.2478, 0.0012, 0.3715], ["In", 0.9954, 0.7457, 0.3717], ["In", 0.2455, 0.4972, 0.3706], ["In", 0.4944, 0.2482, 0.3706], ["In", 0.7527, 0.9998, 0.3697], ["In", 0.4944, 0.744, 0.3694], ["In", 0.75, 0.4997, 0.3717], ["P", 0.125, 0.125, 0.3244], ["P", 0.375, 0.375, 0.3244], ["P", 0.125, 0.625, 0.3244], ["P", 0.375, 0.875, 0.3244], ["P", 0.625, 0.125, 0.3244], ["P", 0.875, 0.375, 0.3244], ["P", 0.625, 0.625, 0.3244], ["P", 0.875, 0.875, 0.3244], ["In", 0.0, 0.0, 0.2781], ["In", 0.25, 0.25, 0.2781], ["In", 0.0, 0.5, 0.2781], ["In", 0.25, 0.75, 0.2781], ["In", 0.5, 0.0, 0.2781], ["In", 0.75, 0.25, 0.2781], ["In", 0.5, 0.5, 0.2781], ["In", 0.75, 0.75, 0.2781], ["P", 0.125, 0.375, 0.2317], ["P", 0.375, 0.125, 0.2317], ["P", 0.125, 0.875, 0.2317], ["P", 0.375, 0.625, 0.2317], ["P", 0.625, 0.375, 0.2317], ["P", 0.875, 0.125, 0.2317], ["P", 0.625, 0.875, 0.2317], ["P", 0.875, 0.625, 0.2317], ["In", 0.0, 0.25, 0.1854], ["In", 0.25, 0.0, 0.1854], ["In", 0.0, 0.75, 0.1854], ["In", 0.25, 0.5, 0.1854], ["In", 0.5, 0.25, 0.1854], ["In", 0.75, 0.0, 0.1854], ["In", 0.5, 0.75, 0.1854], ["In", 0.75, 0.5, 0.1854], ["P", 0.125, 0.125, 0.139], ["P", 0.375, 0.375, 0.139], ["P", 0.125, 0.625, 0.139], ["P", 0.375, 0.875, 0.139], ["P", 0.625, 0.125, 0.139], ["P", 0.875, 0.375, 0.139], ["P", 0.625, 0.625, 0.139], ["P", 0.875, 0.875, 0.139], ["In", 0.0001, 0.9965, 0.094], ["In", 0.2615, 0.2465, 0.0908], ["In", 0.0065, 0.4985, 0.0923], ["In", 0.252, 0.7455, 0.094], ["In", 0.5016, 0.004, 0.0913], ["In", 0.7575, 0.2397, 0.0951], ["In", 0.5027, 0.496, 0.0929], ["In", 0.7477, 0.7557, 0.0906], ["P", 0.1473, 0.3826, 0.0447], ["P", 0.3919, 0.1302, 0.0386], ["P", 0.1244, 0.8677, 0.0487], ["P", 0.3821, 0.6274, 0.0477], ["P", 0.6301, 0.3625, 0.0511], ["P", 0.8601, 0.0994, 0.0476], ["P", 0.6281, 0.8888, 0.0429], ["P", 0.8761, 0.6236, 0.0481], ["In", 0.9903, 0.2505, 0.0254], ["In", 0.2695, 0.976, 0.0065], ["In", 0.0133, 0.7285, 0.0028], ["In", 0.264, 0.5225, 0.9951], ["In", 0.5568, 0.2313, 0.993], ["In", 0.7375, 0.9763, 0.9797], ["In", 0.5009, 0.7568, 0.0001], ["In", 0.7516, 0.4858, 0.0062], ["Al", 0.5582, 0.4872, 0.7627], ["Al", 0.1615, 0.9851, 0.5521], ["O", 0.2613, 0.6676, 0.7969], ["O", 0.0928, 0.701, 0.7264], ["O", 0.9307, 0.8502, 0.7558], ["O", 0.9059, 0.5392, 0.6221], ["O", 0.9806, 0.106, 0.8179], ["Al", 0.3374, 0.3632, 0.5426], ["Al", 0.5488, 0.7345, 0.5365], ["O", 0.0256, 0.4342, 0.8228], ["Al", 0.9334, 0.0345, 0.8604], ["Al", 0.7692, 0.4829, 0.6082], ["O", 0.899, 0.3763, 0.9935], ["O", 0.2049, 0.5446, 0.6553], ["O", 0.7714, 0.9885, 0.5572], ["Al", 0.7021, 0.1019, 0.5311], ["O", 0.7839, 0.2369, 0.8027], ["Al", 0.4566, 0.1178, 0.8182], ["Al", 0.5084, 0.6891, 0.8761], ["O", 0.1033, 0.7872, 0.8157], ["Al", 0.7127, 0.1029, 0.8248], ["O", 0.1274, 0.0672, 0.7524], ["O", 0.6094, 0.4227, 0.808], ["Al", 0.9822, 0.7843, 0.7012], ["O", 0.7624, 0.4301, 0.6648], ["O", 0.3184, 0.4813, 0.5772], ["Al", 0.764, 0.6416, 0.8442], ["Al", 0.1959, 0.07, 0.9088], ["Al", 0.5703, 0.7543, 0.7895], ["O", 0.8005, 0.6917, 0.8936], ["O", 0.5435, 0.3169, 0.6286], ["O", 0.8618, 0.6891, 0.8098], ["O", 0.7427, 0.946, 0.7018], ["O", 0.4824, 0.9483, 0.7076], ["Al", 0.7012, 0.6671, 0.9395], ["Al", 0.8458, 0.3431, 0.5435], ["O", 0.7397, 0.817, 0.9476], ["Al", 0.419, 0.053, 0.6755], ["Al", 0.8494, 0.6827, 0.6369], ["Al", 0.8645, 0.2334, 0.6188], ["Al", 0.7178, 0.2018, 0.9062], ["Al", 0.5431, 0.9961, 0.5901], ["O", 0.4631, 0.849, 0.792], ["O", 0.9922, 0.1936, 0.9603], ["Al", 0.4277, 0.298, 0.6594], ["O", 0.635, 0.0842, 0.482], ["O", 0.6364, 0.9496, 0.6302], ["O", 0.9909, 0.7419, 0.6453], ["Al", 0.1685, 0.9655, 0.7184], ["Al", 0.6348, 0.4606, 0.6867], ["Al", 0.8227, 0.8409, 0.5428], ["O", 0.5684, 0.6047, 0.4986], ["O", 0.7659, 0.2332, 0.5176], ["O", 0.7103, 0.6164, 0.6289], ["Al", 0.1103, 0.7226, 0.5385], ["Al", 0.8364, 0.4663, 0.9036], ["O", 0.3866, 0.88, 0.4783], ["O", 0.0873, 0.1448, 0.67], ["O", 0.8194, 0.8155, 0.6021], ["O", 0.6418, 0.2726, 0.8641], ["Al", 0.1365, 0.5604, 0.7066], ["O", 0.2559, 0.2444, 0.7292], ["O", 0.1596, 0.12, 0.591], ["O", 0.4571, 0.1854, 0.6964], ["O", 0.6676, 0.1326, 0.9535], ["Al", 0.3544, 0.8687, 0.9166], ["Al", 0.228, 0.151, 0.7733], ["O", 0.5952, 0.1285, 0.5688], ["Al", 0.3614, 0.596, 0.7679], ["O", 0.1537, 0.0292, 0.9624], ["Al", 0.7909, 0.905, 0.7538], ["O", 0.2562, 0.8677, 0.7455], ["O", 0.2738, 0.0352, 0.6863], ["O", 0.5042, 0.6303, 0.7704], ["O", 0.0766, 0.0489, 0.5146], ["O", 0.3532, 0.0617, 0.7823], ["O", 0.6846, 0.7926, 0.7564], ["O", 0.6694, 0.1572, 0.7227], ["Al", 0.7311, 0.3578, 0.8287], ["Al", 0.3388, 0.5028, 0.8859], ["O", 0.395, 0.2279, 0.8497], ["O", 0.1266, 0.9107, 0.6002], ["Al", 0.7891, 0.9732, 0.6138], ["O", 0.0499, 0.0396, 0.895], ["Al", 0.5561, 0.2317, 0.7357], ["Al", 0.3185, 0.1277, 0.5908], ["Al", 0.3593, 0.56, 0.669], ["O", 0.6201, 0.6963, 0.837], ["Al", 0.9903, 0.84, 0.6049], ["O", 0.3067, 0.6118, 0.7178], ["O", 0.0654, 0.9168, 0.6851], ["O", 0.357, 0.3928, 0.4883], ["O", 0.7767, 0.3323, 0.5948], ["O", 0.9779, 0.7833, 0.5528], ["O", 0.23, 0.7877, 0.8985], ["Al", 0.9401, 0.3222, 0.9444], ["O", 0.3692, 0.5043, 0.9413], ["O", 0.7928, 0.0978, 0.8745], ["O", 0.3091, 0.2212, 0.6387], ["O", 0.3952, 0.667, 0.6289], ["O", 0.3982, 0.4491, 0.7723], ["O", 0.0026, 0.5024, 0.7023], ["Al", 0.5408, 0.2725, 0.5769], ["O", 0.8365, 0.7197, 0.6931], ["O", 0.7875, 0.1163, 0.6397], ["Al", 0.7042, 0.6907, 0.7146], ["O", 0.1482, 0.6376, 0.9711], ["O", 0.3649, 0.8572, 0.9733], ["O", 0.1814, 0.64, 0.5767], ["Al", 0.9136, 0.4474, 0.6674], ["O", 0.4821, 0.8084, 0.9039], ["O", 0.2009, 0.2876, 0.5295], ["Al", 0.1225, 0.7051, 0.9227], ["O", 0.9876, 0.438, 0.911], ["O", 0.202, 0.8403, 0.5258], ["O", 0.3668, 0.6352, 0.8636], ["O", 0.7858, 0.0187, 0.7881], ["O", 0.9931, 0.7654, 0.9376], ["O", 0.3553, 0.4072, 0.6848], ["O", 0.1247, 0.615, 0.8779], ["O", 0.5387, 0.3906, 0.543], ["O", 0.1993, 0.2124, 0.9012], ["Al", 0.096, 0.2545, 0.5694], ["O", 0.3125, 0.0105, 0.5525], ["Al", 0.3396, 0.6343, 0.5786], ["O", 0.8937, 0.1147, 0.7222], ["O", 0.1095, 0.3764, 0.5993], ["O", 0.51, 0.886, 0.5544], ["O", 0.627, 0.6395, 0.9883], ["O", 0.6725, 0.5535, 0.7301], ["Al", 0.3035, 0.3867, 0.7357], ["Al", 0.0825, 0.4726, 0.8692], ["Al", 0.9895, 0.2144, 0.7035], ["Al", 0.2544, 0.2744, 0.8585], ["Al", 0.0872, 0.3649, 0.7822], ["O", 0.7842, 0.5386, 0.9462], ["Al", 0.0105, 0.0506, 0.9479], ["O", 0.5114, 0.2332, 0.7876], ["O", 0.4635, 0.4266, 0.8757], ["O", 0.9461, 0.4001, 0.5101], ["O", 0.7537, 0.4932, 0.5513], ["Al", 0.9004, 0.1568, 0.7778], ["O", 0.6962, 0.7691, 0.5242], ["O", 0.932, 0.2966, 0.6629], ["Al", 0.6103, 0.8956, 0.682], ["O", 0.6001, 0.7495, 0.6775], ["O", 0.3187, 0.0001, 0.8978], ["O", 0.9976, 0.274, 0.7538], ["O", 0.8913, 0.9648, 0.9476], ["O", 0.2259, 0.4208, 0.8698], ["Al", 0.8665, 0.8254, 0.9131], ["O", 0.5827, 0.5967, 0.9102], ["Al", 0.2272, 0.1792, 0.6808], ["O", 0.519, 0.5355, 0.6657], ["Al", 0.3607, 0.8756, 0.5331], ["Al", 0.2217, 0.708, 0.8492], ["O", 0.3958, 0.2373, 0.5647], ["O", 0.908, 0.8827, 0.8598], ["O", 0.4279, 0.0429, 0.6209], ["O", 0.8152, 0.3153, 0.9139], ["O", 0.1743, 0.4516, 0.7484], ["Al", 0.5119, 0.3264, 0.8371], ["O", 0.3884, 0.7224, 0.538], ["O", 0.1941, 0.2646, 0.8069], ["O", 0.9481, 0.2304, 0.5724], ["Al", 0.1731, 0.7568, 0.7674], ["Al", 0.0766, 0.017, 0.6373], ["Al", 0.7686, 0.0944, 0.6944], ["O", 0.5781, 0.053, 0.8329], ["O", 0.5665, 0.3746, 0.7233], ["Al", 0.6116, 0.519, 0.5422], ["Al", 0.952, 0.8023, 0.8119], ["O", 0.1141, 0.6492, 0.4902], ["O", 0.5547, 0.6277, 0.5768], ["O", 0.8625, 0.8747, 0.4889], ["Al", 0.5176, 0.4686, 0.9269], ["O", 0.7834, 0.4861, 0.853], ["Al", 0.1748, 0.5025, 0.6038], ["Al", 0.3924, 0.9281, 0.757], ["O", 0.9394, 0.9806, 0.6201], ["O", 0.5824, 0.3613, 0.9525], ["Al", 0.5589, 0.6506, 0.6335]]}, "definitions": "The barrier for holes is the channel's valence edge less the insulator's, and that for electrons is the insulator's conduction edge less the channel's. By our own rule, the glass's valence edge passes over one filled level for every 20 anions, which in oxides usually puts it 0.2 to 0.7 eV under the highest, and with nitrogen can put it further. Its conduction edge passes over up to as many empty levels that are spread over fewer than ten atoms.", "run_times": ["r²SCAN and HSE06 on the channel's crystal in our DFT code (8 atoms): 28 s on 16 vCPUs (AMD EPYC).", "melt, quench and vibrations of the glass with PET-MAD, 6 runs (125 atoms): 1,840 to 2,189 s each on 4 vCPUs (Intel Xeon).", "r²SCAN relaxation of the glass in our DFT code, 6 runs (125 atoms): 111 to 282 s each on 16 vCPUs (AMD EPYC, Intel Xeon).", "levels of the glass in our DFT code, once with HSE06 and twice with dielectric-dependent PBE0, 6 runs (125 atoms): 141 to 354 s each on 16 vCPUs (AMD EPYC, Intel Xeon).", "melt and quench of the insulator on the channel with PET-MAD, 10 runs (270 atoms): 1,100 to 2,019 s each on 16 vCPUs (AMD EPYC, Intel Xeon).", "r²SCAN relaxation of the stack in our DFT code, 10 runs (270 atoms): 130 to 333 s each on 16 vCPUs (AMD EPYC, Intel Xeon)."]}